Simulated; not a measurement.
{"formula": "Tl2SeO4", "space_group": "Pnma", "property": "relaxed structure and ground state", "method": {"name": "vdW-DF-cx", "program": "VASP 6.6.1", "in_general": "The crystal is relaxed with density functional theory in VASP, a plane-wave PAW code, using vdW-DF-cx, a nonlocal van der Waals functional, with spin. DFT starts from a learned potential's guess (PET-MAD or PET-OMat) where that lies near the starting structure, and from the starting structure too where the guess goes far. A few collinear magnetic orders are tried wherever a moment survives, and the relaxation keeps the starting symmetry unless such an order lowers it. All this is at 0 K, for perfectly ordered crystals, without zero-point energy, spin–orbit coupling or a Hubbard U. VASP gives the energies, forces and stresses, and our own optimiser moves the atoms and the cell, with the stress corrected for the finite cutoff.", "caveats": ["Spin–orbit coupling, which is left out, may narrow this gap. In our tests on 202 insulators with thallium, pooled over methods from PBE and r²SCAN to hybrids and G₀W₀, it took 0.15 eV off the gap in the median, and up to 1.0."]}, "structure": {"cell": {"a": 7.952, "b": 5.921, "c": 10.995}, "sites": [["Tl", "4c", 0.0185, 0.25, 0.2098], ["Tl", "4c", 0.3316, 0.25, 0.913], ["Se", "4c", 0.2795, 0.25, 0.5717], ["O", "4c", 0.2291, 0.25, 0.423], ["O", "4c", 0.4875, 0.25, 0.5922], ["O", "8d", 0.1947, 0.017, 0.6333]], "relaxed_in": "vdW-DF-cx", "starting_structure": "a measured one from the Crystallography Open Database", "before_relaxation": {"space_group": "Pnma", "cell": {"a": 7.938, "b": 6.084, "c": 10.965}, "sites": [["Tl", "4c", 0.0017, 0.25, 0.2162], ["Tl", "4c", 0.3283, 0.25, 0.9164], ["Se", "4c", 0.2915, 0.25, 0.5784], ["O", "4c", 0.218, 0.25, 0.4399], ["O", "4c", 0.495, 0.25, 0.5768], ["O", "8d", 0.2202, 0.032, 0.6448]]}}, "values": {"volume_Å3_per_atom": 18.49, "density_g_per_cm3": 7.08, "formation_energy_eV_per_atom": -0.832, "band_gap_eV": 3.13, "least_direct_gap_eV": 3.13, "magnetic_order": "none"}, "measured": ["Measured at 30 K: a = 7.938 Å, b = 6.084 Å and c = 10.965 Å (Journal of Solid State Chemistry 177, 1127, 2004; COD 1533173). The relaxed volume is 2.2% smaller. In the measured cell, the relaxed fractional coordinates put every atom within 0.26 Å of its measured place. One Se atom's 4 nearest O in the measured crystal lie at a mean of 1.62 Å, and in the relaxed one the same atoms lie at a mean of 1.68 Å. Either the calculation or the measurement may be at fault, since published coordinates are often much less sure than the cell."], "notes_on_the_results": {"notes": ["Relaxed Tl₂SeO₄: space group Pnma, 28 atoms in the primitive cell, 18.49 Å³ per atom, 7.08 g/cm³", "Neighbours: Tl1 has 8 O at 2.73 to 3.23 Å [1 more O at 3.33 Å]. Tl2 has 7 O at 2.74 to 3.24 Å [3 more O at 3.54 to 3.64 Å]. Se has 4 O (1 at 1.67 and 3 at 1.68 Å) [SeO₄ tetrahedron]. O1 has 1 Se at 1.68 Å and 4 Tl (1 at 2.73, 1 at 2.88 and 2 at 3.00 Å). O2 has 1 Se at 1.67 Å and 3 Tl (1 at 2.74 and 2 at 3.23 Å). O3 has 1 Se at 1.68 Å and 4 Tl (1 at 2.89, 2 at 2.90 and 1 at 3.24 Å). The shortest Tl–Se distance is 3.55 Å and Tl–Tl 3.90 Å.", "DFT ends in this structure from the starting structure. From a learned potential's guess it ends with 16 of the 28 atoms over 0.15 Å from their places here, by up to 0.23 Å for O. That is 5 meV lower for all 28 atoms together.", "Formation energy: −0.832 eV per atom, from hcp Tl (space group P6_3/mmc), trigonal Se (space group P3_121) and O₂ molecules.", "Magnetism: no moments survive from a start with parallel spins.", "Band gap (vdW-DF-cx): 3.13 eV, direct, at a point near k = (0.36, 0, 0). Spin–orbit coupling, which is left out, may narrow this gap. In our tests on 202 insulators with thallium, pooled over methods from PBE and r²SCAN to hybrids and G₀W₀, it took 0.15 eV off the gap in the median, and up to 1.0. Here k is in the reciprocal axes of the conventional cell."]}, "run_times": {"this_calculation": ["The learned potential PET-MAD, first guess at the structure, which DFT may not use (28 atoms): 12 s on 4 vCPUs (AMD EPYC).", "VASP, vdW-DF-cx single point, 2 runs (28 atoms, 12 k-points, spin-polarised, light settings): 2.3 to 2.7 min each on 32 vCPUs (AMD EPYC).", "The learned potential PET-OMat, finite-difference Hessian to precondition DFT's relaxation, 5 runs (28 atoms): 9 to 14 s each on 4 vCPUs (AMD EPYC), summing to 60 s.", "VASP, vdW-DF-cx relaxation, 5 runs (28 atoms): from 5.0 min (8 k-points, 5 steps) to 14 min (12 k-points, 10 steps) on 32 vCPUs (AMD EPYC), summing to 46 min.", "VASP, vdW-DF-cx single point with band energies (28 atoms, 24 k-points, bands at 77 k-points): 8.1 min on 32 vCPUs (AMD EPYC).", "Together these used 32 vCPU-hours."]}}